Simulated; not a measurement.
{"material": "Pd(111) on W-ended W₂B(001) (CuAl₂ structure)", "family": "metal films on ceramics with which they would react", "design": {"metal": "Pd(111)", "substrate": "W2B(001):W"}, "interface": "Pd(111) on W-ended W₂B(001) (CuAl₂ structure)", "metal_structure": "fcc", "model": "A clean film on a clean face, at 0 K. It is strained to a common cell with at least six of its atoms to a layer, and never to a smaller one or a multiple of that, even where the two lattices match, so it usually meets the face at many different sites. The work of adhesion is the work to part them, or twice the metal's surface energy if that is less. The contact angle follows from it by the Young–Dupré equation.", "method": "r²SCAN+rVV10 with PAW at 450 eV, in the DFT code. The learned potential PET-MAD searched for the face's reconstruction and the film's placing, and DFT relaxed the lowest that it found, with the ceramic's lower half held and the film's outer layers rigid. There is no dipole correction. Each material's crystal and surface energy, and an insulator's band edges, were calculated once beforehand, and aren't among this design's timed runs.", "check_against_measurements": {"summary": "This method failed its check. On 45 pairs that would react, changes in the work of adhesion were 1.3 J/m² from those of liquid drops, mostly read at second hand, where 0.45 was allowed and predicting none gives 0.94. Under half of the large changes had the right sign. The drops' works were divided by 0.78, for temperature. A real drop lies on the products of its reaction, while this film lies on the unreacted crystal. The angle was not scored, and the height and any barrier are unchecked.", "properties": {}}, "warnings": ["This face's ending names its highest atoms, or an ionic crystal's highest cation, which needn't make up its whole outer plane."], "work_of_adhesion_J_per_m2": 3.78, "work_to_part_J_per_m2": 5.67, "work_to_part_before_sides_relax_J_per_m2": 5.92, "work_to_part_by_PET_MAD_J_per_m2": 4.96, "contact_angle_degrees": 0, "metal_surface_energy_J_per_m2": 1.89, "ceramic_surface_energy_mean_of_both_faces_J_per_m2": 3.58, "first_layer_above_highest_ceramic_atom_angstrom": 2.15, "first_layer_to_nearest_ceramic_atom": {"Pd–W": {"least_angstrom": 2.5, "mean_angstrom": 2.59}, "Pd–B": {"least_angstrom": 3.24, "mean_angstrom": 3.66}}, "in_the_top_angstrom_of_a_cell_of_the_bare_face": "4 W and 1 B", "area_angstrom2": 92.4, "film_principal_strains": [0.0462, -0.0376], "angle_as_laid_between_film_shortest_in_plane_bond_and_face_shortest_repeat_degrees": 0.0, "k_mesh": [5, 2, 1], "crystals": ["W₂B is indexed in I4/mcm, with a = 5.551 Å, c = 4.748 Å, as DFT relaxed it. It started from the Crystallography Open Database's entry 1511333, which PET-MAD relaxed first."], "structure_relaxed_by_PET_MAD": {"cell_angstrom": [[5.551, 0.0, 0.0], [0.0, 16.652, 0.0], [0.0, 0.0, 27.865]], "elements": ["W", "W", "W", "W", "W", "W", "W", "W", "W", "W", "W", "W", "B", "B", "B", "B", "B", "B", "W", "W", "W", "W", "W", "W", "W", "W", "W", "W", "W", "W", "B", "B", "B", "B", "B", "B", "W", "W", "W", "W", "W", "W", "W", "W", "W", "W", "W", "W", "B", "B", "B", "B", "B", "B", "W", "W", "W", "W", "W", "W", "W", "W", "W", "W", "W", "W", "B", "B", "B", "B", "B", "B", "Pd", "Pd", "Pd", "Pd", "Pd", "Pd", "Pd", "Pd", "Pd", "Pd", "Pd", "Pd", "Pd", "Pd", "Pd", "Pd", "Pd", "Pd", "Pd", "Pd", "Pd", "Pd", "Pd", "Pd", "Pd", "Pd", "Pd", "Pd", "Pd", "Pd", "Pd", "Pd", "Pd", "Pd", "Pd", "Pd", "Pd", "Pd", "Pd", "Pd", "Pd", "Pd", "Pd", "Pd", "Pd", "Pd", "Pd", "Pd", "Pd", "Pd", "Pd", "Pd", "Pd", "Pd", "Pd", "Pd"], "positions_angstrom": [[4.669, 14.917, 13.361], [4.556, 3.794, 13.363], [4.617, 9.281, 13.35], [0.944, 12.911, 13.352], [0.998, 1.752, 13.37], [0.893, 7.289, 13.366], [1.798, 15.714, 13.37], [1.772, 4.528, 13.336], [1.834, 10.14, 13.358], [3.72, 12.078, 13.358], [3.778, 1.017, 13.34], [3.735, 6.488, 13.364], [2.796, 13.894, 12.269], [2.776, 2.775, 12.217], [2.756, 8.312, 12.276], [0.015, 16.662, 12.132], [-0.015, 5.546, 12.142], [-0.001, 11.101, 12.244], [1.829, 12.049, 10.995], [1.846, 0.95, 10.984], [1.828, 6.508, 10.996], [3.722, 15.701, 10.998], [3.706, 4.606, 10.985], [3.724, 10.156, 10.999], [4.601, 12.931, 11.002], [4.6, 1.847, 10.982], [4.582, 7.394, 10.99], [0.965, 14.808, 10.986], [0.945, 3.705, 10.981], [0.95, 9.272, 11.004], [0.004, -0.003, 9.82], [-0.001, 5.553, 9.817], [0.002, 11.101, 9.789], [2.781, 13.871, 9.776], [2.775, 2.775, 9.767], [2.77, 8.331, 9.778], [4.608, 14.82, 8.586], [4.608, 3.718, 8.586], [4.608, 9.269, 8.586], [0.943, 12.934, 8.586], [0.943, 1.833, 8.586], [0.943, 7.384, 8.586], [1.833, 15.71, 8.586], [1.833, 4.608, 8.586], [1.833, 10.159, 8.586], [3.718, 12.044, 8.586], [3.718, 0.943, 8.586], [3.718, 6.494, 8.586], [2.775, 13.877, 7.439], [2.775, 2.775, 7.439], [2.775, 8.326, 7.439], [0.0, 0.0, 7.448], [0.0, 5.551, 7.448], [0.0, 11.102, 7.448], [1.818, 12.063, 6.24], [1.818, 0.961, 6.24], [1.818, 6.512, 6.24], [3.733, 15.691, 6.24], [3.733, 4.589, 6.24], [3.733, 10.14, 6.24], [4.59, 12.92, 6.24], [4.59, 1.819, 6.24], [4.59, 7.369, 6.24], [0.961, 14.834, 6.24], [0.961, 3.732, 6.24], [0.961, 9.283, 6.24], [0.0, 16.652, 5.51], [0.0, 5.55, 5.51], [0.0, 11.101, 5.51], [2.776, 13.877, 5.5], [2.776, 2.775, 5.5], [2.776, 8.326, 5.5], [0.271, 5.267, 15.398], [3.129, 5.07, 15.563], [2.033, 7.518, 15.604], [0.615, 9.859, 15.604], [4.719, 7.607, 15.571], [3.412, 9.922, 15.591], [2.151, 12.198, 15.582], [0.843, 14.534, 15.563], [4.959, 12.255, 15.606], [3.532, 14.587, 15.582], [2.469, 17.069, 15.57], [1.422, 2.907, 15.609], [5.309, 16.883, 15.381], [4.213, 2.614, 15.612], [0.013, 3.584, 17.85], [2.816, 3.539, 17.882], [1.634, 5.912, 17.823], [0.473, 8.301, 17.883], [4.413, 5.952, 17.834], [3.248, 8.328, 17.89], [2.007, 10.687, 17.882], [0.793, 13.065, 17.888], [4.789, 10.689, 17.885], [3.558, 13.064, 17.876], [2.321, 15.453, 17.863], [1.128, 17.833, 17.823], [5.108, 15.432, 17.825], [3.931, 17.782, 17.863], [-0.197, 1.98, 20.118], [2.578, 1.98, 20.118], [1.389, 4.359, 20.118], [0.199, 6.738, 20.118], [4.164, 4.359, 20.118], [2.975, 6.738, 20.118], [1.785, 9.117, 20.118], [0.596, 11.496, 20.118], [4.56, 9.117, 20.118], [3.371, 11.496, 20.118], [2.182, 13.874, 20.118], [0.992, 16.253, 20.118], [4.957, 13.874, 20.118], [3.768, 16.253, 20.118], [0.067, 5.152, 22.365], [2.842, 5.152, 22.365], [1.653, 7.531, 22.365], [0.463, 9.91, 22.365], [4.428, 7.531, 22.365], [3.239, 9.91, 22.365], [2.049, 12.289, 22.365], [0.86, 14.668, 22.365], [4.825, 12.289, 22.365], [3.635, 14.668, 22.365], [2.446, 17.046, 22.365], [1.256, 2.773, 22.365], [5.221, 17.046, 22.365], [4.032, 2.773, 22.365]]}, "structure_relaxed_by_DFT": {"cell_angstrom": [[5.551, 0.0, 0.0], [0.0, 16.652, 0.0], [0.0, 0.0, 27.865]], "elements": ["W", "W", "W", "W", "W", "W", "W", "W", "W", "W", "W", "W", "B", "B", "B", "B", "B", "B", "W", "W", "W", "W", "W", "W", "W", "W", "W", "W", "W", "W", "B", "B", "B", "B", "B", "B", "W", "W", "W", "W", "W", "W", "W", "W", "W", "W", "W", "W", "B", "B", "B", "B", "B", "B", "W", "W", "W", "W", "W", "W", "W", "W", "W", "W", "W", "W", "B", "B", "B", "B", "B", "B", "Pd", "Pd", "Pd", "Pd", "Pd", "Pd", "Pd", "Pd", "Pd", "Pd", "Pd", "Pd", "Pd", "Pd", "Pd", "Pd", "Pd", "Pd", "Pd", "Pd", "Pd", "Pd", "Pd", "Pd", "Pd", "Pd", "Pd", "Pd", "Pd", "Pd", "Pd", "Pd", "Pd", "Pd", "Pd", "Pd", "Pd", "Pd", "Pd", "Pd", "Pd", "Pd", "Pd", "Pd", "Pd", "Pd", "Pd", "Pd", "Pd", "Pd", "Pd", "Pd", "Pd", "Pd", "Pd", "Pd"], "positions_angstrom": [[4.664, 14.897, 13.338], [4.595, 3.795, 13.341], [4.636, 9.277, 13.329], [0.926, 12.917, 13.326], [0.951, 1.763, 13.352], [0.894, 7.31, 13.341], [1.816, 15.701, 13.34], [1.776, 4.551, 13.317], [1.844, 10.149, 13.34], [3.715, 12.066, 13.341], [3.779, 0.996, 13.318], [3.716, 6.499, 13.333], [2.794, 13.88, 12.235], [2.775, 2.775, 12.21], [2.757, 8.326, 12.236], [0.015, 16.653, 12.112], [-0.015, 5.556, 12.117], [0.002, 11.1, 12.191], [1.83, 12.051, 10.962], [1.844, 0.954, 10.961], [1.824, 6.51, 10.965], [3.724, 15.694, 10.965], [3.707, 4.6, 10.957], [3.725, 10.154, 10.966], [4.596, 12.938, 10.97], [4.593, 1.844, 10.958], [4.58, 7.394, 10.96], [0.973, 14.812, 10.96], [0.956, 3.708, 10.958], [0.956, 9.267, 10.97], [0.004, 0.001, 9.827], [-0.005, 5.551, 9.824], [0.0, 11.102, 9.807], [2.779, 13.872, 9.777], [2.775, 2.776, 9.768], [2.773, 8.332, 9.778], [4.608, 14.82, 8.586], [4.608, 3.718, 8.586], [4.608, 9.269, 8.586], [0.943, 12.934, 8.586], [0.943, 1.833, 8.586], [0.943, 7.384, 8.586], [1.833, 15.71, 8.586], [1.833, 4.608, 8.586], [1.833, 10.159, 8.586], [3.718, 12.044, 8.586], [3.718, 0.943, 8.586], [3.718, 6.494, 8.586], [2.775, 13.877, 7.439], [2.775, 2.775, 7.439], [2.775, 8.326, 7.439], [0.0, 0.0, 7.448], [0.0, 5.551, 7.448], [0.0, 11.102, 7.448], [1.818, 12.063, 6.24], [1.818, 0.961, 6.24], [1.818, 6.512, 6.24], [3.733, 15.691, 6.24], [3.733, 4.589, 6.24], [3.733, 10.14, 6.24], [4.59, 12.92, 6.24], [4.59, 1.819, 6.24], [4.59, 7.369, 6.24], [0.961, 14.834, 6.24], [0.961, 3.732, 6.24], [0.961, 9.283, 6.24], [0.0, 16.652, 5.51], [0.0, 5.55, 5.51], [0.0, 11.101, 5.51], [2.776, 13.877, 5.5], [2.776, 2.775, 5.5], [2.776, 8.326, 5.5], [0.3, 5.265, 15.357], [3.154, 5.06, 15.496], [2.035, 7.507, 15.561], [0.621, 9.87, 15.564], [4.728, 7.618, 15.494], [3.41, 9.917, 15.528], [2.151, 12.199, 15.519], [0.838, 14.514, 15.496], [4.958, 12.239, 15.561], [3.53, 14.585, 15.542], [2.464, 17.076, 15.51], [1.445, 2.914, 15.569], [5.297, 16.872, 15.336], [4.219, 2.604, 15.564], [0.023, 3.596, 17.791], [2.833, 3.546, 17.825], [1.649, 5.919, 17.77], [0.482, 8.308, 17.823], [4.423, 5.966, 17.78], [3.255, 8.344, 17.825], [2.008, 10.701, 17.832], [0.808, 13.08, 17.833], [4.79, 10.698, 17.827], [3.569, 13.077, 17.817], [2.329, 15.47, 17.806], [1.144, 17.849, 17.771], [5.122, 15.439, 17.772], [3.947, 17.785, 17.812], [-0.213, 1.968, 20.051], [2.563, 1.968, 20.051], [1.373, 4.347, 20.051], [0.184, 6.726, 20.051], [4.148, 4.347, 20.051], [2.959, 6.726, 20.051], [1.77, 9.105, 20.051], [0.58, 11.484, 20.051], [4.545, 9.105, 20.051], [3.356, 11.484, 20.051], [2.166, 13.863, 20.051], [0.977, 16.242, 20.051], [4.942, 13.863, 20.051], [3.752, 16.242, 20.051], [0.051, 5.14, 22.298], [2.827, 5.14, 22.298], [1.637, 7.519, 22.298], [0.448, 9.898, 22.298], [4.413, 7.519, 22.298], [3.223, 9.898, 22.298], [2.034, 12.277, 22.298], [0.844, 14.656, 22.298], [4.809, 12.277, 22.298], [3.62, 14.656, 22.298], [2.43, 17.035, 22.298], [1.241, 2.761, 22.298], [5.206, 17.035, 22.298], [4.016, 2.761, 22.298]]}, "work_of_adhesion_is_capped": "The calculated work to part is larger than the metal's own work of cohesion, so the work of adhesion is the latter. The work to part is the interface's, and a margin of under about 0.1 J/m² doesn't settle which would break first.", "notes_on_the_results": {"warnings": ["By PET-MAD's energies of known phases, these two would react, by 0.04 eV an atom. This is their contact before any new phase has grown."]}, "run_times": ["search of a film's placings with PET-MAD (128 atoms): 75 s on 16 vCPUs (Intel Xeon).", "r²SCAN+rVV10 relaxation of a slab, 5 runs (56 to 128 atoms): 38 to 653 s each on 16 vCPUs (AMD EPYC)."]}